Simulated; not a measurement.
{"formula": "SiC", "space_group": "R3m", "property": "phonon spectrum", "method": {"name": "harmonic phonons by finite displacements in r²SCAN", "program": "The DFT code for the forces and phonopy 4.13 for the interpolation, with our own scripts for the force constants and sums", "known_error": "In our tests of r²SCAN on insulators without moments, the highest optical frequency at Γ, without any longitudinal shift, was typically 1.3% from the measured one (91 crystals) and the entropy at 298 K 1.2% (62), with nine in ten within about 6 and 4%, but one soft polar mode was 30% too low."}, "notes": ["The force constants are from frozen waves at 8 distinct wavevectors, on a superlattice that is at least 12 Å across.", "The LO–TO splitting is from Born charges and ε∞ found by perturbation theory with r²SCAN.", "The optical frequencies at Γ are without the shift of the longitudinal modes.", "The sums over the modes are given whether or not the crystal survives to each temperature, and leave out anharmonicity and thermal expansion.", "An instability between the calculated wavevectors could be missed, as could a weak one to a uniform strain.", "The Debye temperature is that of a Debye spectrum with the same mean frequency, and can lie far from the usual one, which rests on the sound waves.", "The dispersion's lines are in the reciprocal axes of the conventional cell, and run from Γ up to the wave that doubles the primitive cell. A point with * is interpolated, which is least sure for the lowest branches, and can make a real mode imaginary. At ζ = 0 the longitudinal modes have their shift for that direction. Only the lowest and the highest modes are listed, and … stands for the rest.", "Wavevectors q are in the reciprocal axes of the conventional cell.", "The remaining notes are on the crystal's structure and ground state.", "The gap in r²SCAN is typically 20 to 30% too narrow, by our tests."], "values": {"has_imaginary_modes": false, "highest_frequency_cm-1": 978, "optical_frequencies_at_gamma_cm-1": [56, 56, 56, 56, 104, 104, 109, 109, 109, 109, 156, 156, 156, 156, 193, 193, 197, 197, 204, 205, 225, 225, 227, 227, 248, 248, 249, 249, 263, 263, 263, 263, 270, 270, 270, 270, 300, 300, 386, 390, 465, 467, 531, 532, 581, 582, 610, 610, 769, 769, 770, 770, 771, 771, 771, 771, 774, 774, 774, 774, 777, 777, 778, 778, 785, 785, 787, 788, 788, 792, 792, 792, 792, 796, 796, 796, 796, 799, 799, 800, 800, 801, 801, 847, 848, 862, 862, 884, 885, 907, 909, 928, 933, 948, 949, 961, 961, 969, 969], "highest_longitudinal_frequency_at_gamma_cm-1": 978, "frequencies_at_zone_boundary_cm-1": {"q = (0, 0, 3/2)": [28, 28, 28, 28, 52, 52, 83, 83, 84, 84, 133, 133, 134, 134, 155, 155, 176, 176, 177, 177, 209, 209, 214, 214, 238, 238, 239, 239, 253, 253, 257, 257, 257, 257, 268, 268, 268, 268, 271, 271, 344, 346, 426, 431, 500, 501, 558, 560, 599, 600, 614, 769, 769, 770, 770, 770, 770, 772, 772, 773, 773, 775, 775, 776, 776, 778, 778, 785, 785, 789, 789, 790, 790, 794, 794, 794, 794, 798, 798, 798, 798, 800, 800, 800, 800, 845, 853, 853, 872, 873, 896, 897, 917, 922, 939, 941, 955, 956, 965, 966, 971, 971], "q = (1/2, 0, 1/2)": [271, 277, 277, 293, 293, 297, 306, 308, 313, 313, 326, 328, 332, 334, 336, 337, 338, 350, 351, 363, 364, 372, 372, 376, 376, 378, 396, 400, 404, 406, 410, 418, 420, 426, 553, 556, 561, 562, 569, 571, 580, 583, 589, 603, 607, 610, 617, 618, 621, 628, 631, 760, 762, 763, 764, 764, 764, 764, 764, 764, 764, 764, 765, 765, 765, 765, 767, 769, 770, 770, 771, 771, 772, 772, 773, 773, 774, 781, 781, 783, 785, 788, 792, 795, 798, 839, 840, 842, 843, 844, 846, 847, 848, 855, 856, 858, 859, 860, 861, 861, 863, 864], "q = (0, 1/2, 1)": [273, 273, 284, 284, 299, 301, 302, 303, 316, 318, 323, 324, 334, 335, 337, 338, 341, 343, 357, 358, 368, 368, 374, 375, 377, 378, 396, 400, 403, 408, 413, 413, 424, 425, 553, 556, 560, 562, 570, 571, 579, 584, 589, 603, 608, 610, 615, 617, 624, 627, 631, 760, 762, 763, 764, 764, 764, 764, 764, 764, 764, 764, 765, 765, 765, 766, 767, 769, 770, 770, 771, 771, 771, 772, 773, 773, 774, 781, 782, 783, 785, 789, 792, 795, 798, 839, 840, 841, 843, 844, 846, 847, 848, 855, 857, 858, 859, 860, 861, 862, 862, 864]}, "dispersion_cm-1": {"(ζ, 0, 0)": {"ζ = 0": [0, 0, 0, 56, 56, 56, 56, 104, 104, 109, 109, 109, 109, 155, 155, 156, 156, 193, 193, 197, 197, 204, 205, 225, 225, 227, 227, 248, 248, "…", 961, 961, 969, 969, 978], "ζ = 3/4": [206, 210, 215, 218, 218, 225, 227, 234, 240, 251, 252, 265, 266, 278, 291, "…", 930, 935, 937, 939, 940], "ζ = 3/2": [273, 273, 284, 284, 299, 301, 302, 303, 315, 317, 322, 323, 334, 334, 336, "…", 852, 854, 858, 860, 862]}, "(ζ, ζ, 0)": {"ζ = 0": [0, 0, 0, 56, 56, 56, 56, 104, 104, 109, 109, 109, 109, 155, 155, 156, 156, 193, 193, 197, 197, 204, 205, 225, 225, 227, 227, 248, 248, "…", 961, 961, 969, 969, 978], "ζ = 1/3*": [322, 327, 336, 347, 355, 359, 359, 360, 361, 361, 363, 363, 367, 372, 385, "…", 852, 852, 867, 867, 867, 867, 867, 867, 867, 868, 871], "ζ = 1/2": [273, 273, 284, 284, 299, 301, 302, 303, 316, 318, 323, 323, 334, 335, 337, "…", 859, 861, 862, 862, 864]}, "(0, 0, ζ)": {"ζ = 0": [0, 0, 0, 56, 56, 56, 56, 104, 104, 109, 109, 109, 109, 155, 155, 156, 156, 193, 193, 197, 197, 204, 205, 225, 225, 227, 227, 248, 248, "…", 961, 961, 969, 969, 971], "ζ = 3/4*": [14, 14, 26, 42, 42, 70, 70, 78, 97, 97, 122, 122, 129, 145, 145, 166, 166, 180, 186, 186, 204, 204, 219, 219, 229, "…", 958, 964, 967, 970, 971], "ζ = 3/2": [28, 28, 28, 28, 52, 52, 83, 83, 84, 84, 133, 133, 134, 134, 155, 155, 176, 176, 177, 177, 209, 209, 214, 214, 238, 238, 239, 239, 253, "…", 956, 965, 966, 971, 971]}}, "density_of_states": {"bin_width_cm-1": 50, "percent_of_modes": [0, 0, 1, 1, 2, 6, 9, 9, 6, 4, 5, 6, 1, 0, 2, 30, 3, 12, 3, 1]}, "mean_frequency_cm-1": 602, "mean_frequency_by_element_cm-1": {"Si": 469, "C": 735}, "debye_temperature_of_the_mean_frequency_K": 1155, "widest_gap_cm-1": 108, "branch_groups": [{"branches": 51, "range_cm-1": [0, 631], "kinetic_energy_percent": {"Si": 84, "C": 16}}, {"branches": 34, "range_cm-1": [739, 820], "kinetic_energy_percent": {"C": 82, "Si": 18}}, {"branches": 17, "range_cm-1": [839, 978], "kinetic_energy_percent": {"C": 87, "Si": 13}}], "zero_point_energy_meV_per_atom": 112.0, "vibrational_free_energy_meV_per_atom": {"50 K": 112, "100 K": 112, "200 K": 110, "298 K": 104, "600 K": 58, "1000 K": -51}, "vibrational_entropy_J_per_K_mol_atoms": {"50 K": 0.1, "100 K": 0.7, "200 K": 3.9, "298 K": 8.1, "600 K": 20.3, "1000 K": 31.6}, "isochoric_heat_capacity_J_per_K_mol_atoms": {"50 K": 0.2, "100 K": 2.1, "200 K": 8.0, "298 K": 13.2, "600 K": 20.7, "1000 K": 23.3}, "isochoric_specific_heat_at_298_K_J_per_g_K": 0.66, "mean_on_site_force_constant_N_per_m": {"Si": 421, "C": 406}, "rms_displacement_along_one_axis_at_298_K_Å": {"Si": 0.049, "C": 0.054}, "rms_displacement_along_one_axis_at_0_K_Å": {"Si": 0.039, "C": 0.047}, "rms_displacement_by_axis_at_298_K_Å": {"Si": {"c": 0.049, "perpendicular to c": 0.049}, "C": {"c": 0.054, "perpendicular to c": 0.054}}}, "measured": ["Measured on SiC (phase not stated): Debye temperature 1200 K (298 K).", "Measured on SiC (3C, F-43m): Debye temperature 1200 K.", "Measured on SiC (phase not stated): heat capacity 26.86 J/(mol K), or 13.43 J/(K·mol of atoms) (298 K).", "Measured on SiC (phase not stated): heat capacity 27.6 J/(mol K), or 13.8 J/(K·mol of atoms) (mirror-blank material, density 3.13 g/cm3).", "Measured on SiC (phase not stated): heat capacity 13.6 J/(K·mol of atoms) (293 K).", "Measured on SiC (3-layer polytype, F-43m): highest zone-centre phonon 795 cm⁻¹ (Raman).", "Measured on SiC (3C (zinc blende), F-43m): highest zone-centre phonon 797.5 cm⁻¹ (292 K, FTIR reflectance).", "Measured on SiC (α, P63mc): standard entropy 16.62 J/(mol K), or 8.31 J/(K·mol of atoms) (298 K).", "Measured on SiC (α, P63mc): standard entropy 16.6 J/(mol K) (298 K).", "Measured on SiC (phase not stated): standard entropy 16.485 J/(mol K) (298 K).", "Measured on SiC (3C (zincblende), F-43m): zone-centre LO phonon 974 cm⁻¹ (inelastic X-ray scattering).", "Measured on SiC (zincblende, F-43m): zone-centre LO phonon 962 cm⁻¹ (298 K).", "Measured on SiC (3C, F-43m): zone-centre LO phonon 972.7 cm⁻¹ (zero-pressure intercept of fit to pressure data, Raman scattering)."], "structure": {"cell": {"a": 3.078, "c": 128.457}, "sites": [["Si", "3a", 0, 0, 0], ["Si", "3a", 0, 0, 0.0392], ["Si", "3a", 0, 0, 0.0784], ["Si", "3a", 0, 0, 0.1177], ["Si", "3a", 0, 0, 0.1569], ["Si", "3a", 0, 0, 0.1961], ["Si", "3a", 0, 0, 0.2353], ["Si", "3a", 0, 0, 0.2745], ["Si", "3a", 0, 0, 0.3138], ["Si", "3a", 0, 0, 0.3922], ["Si", "3a", 0, 0, 0.4706], ["Si", "3a", 0, 0, 0.549], ["Si", "3a", 0, 0, 0.6275], ["Si", "3a", 0, 0, 0.6863], ["Si", "3a", 0, 0, 0.7647], ["Si", "3a", 0, 0, 0.8432], ["Si", "3a", 0, 0, 0.9216], ["C", "3a", 0, 0, 0.0147], ["C", "3a", 0, 0, 0.0539], ["C", "3a", 0, 0, 0.0931], ["C", "3a", 0, 0, 0.1324], ["C", "3a", 0, 0, 0.1716], ["C", "3a", 0, 0, 0.2108], ["C", "3a", 0, 0, 0.25], ["C", "3a", 0, 0, 0.2892], ["C", "3a", 0, 0, 0.3285], ["C", "3a", 0, 0, 0.4069], ["C", "3a", 0, 0, 0.4854], ["C", "3a", 0, 0, 0.5638], ["C", "3a", 0, 0, 0.6422], ["C", "3a", 0, 0, 0.701], ["C", "3a", 0, 0, 0.7795], ["C", "3a", 0, 0, 0.8579], ["C", "3a", 0, 0, 0.9363]], "relaxed_in": "r²SCAN", "starting_structure": "a measured one from the Crystallography Open Database"}, "ground_state": {"method": "r²SCAN", "program": "dft", "energy_above_hull_meV_per_atom": 0, "magnetic_order": "none"}, "notes_on_the_results": {"notes": ["The zone's boundary is listed only where a wave doubles the cell. The softest mode there has 70% of its kinetic energy on Si and 30% on C, and moves the atoms mostly perpendicular to c."]}, "run_times": {"this_property": ["r²SCAN single point, 478 runs: from 26 s (34 atoms, 512 k-points) to 7.4 min (136 atoms, 128 k-points) on 16 vCPUs, summing to 26 h.", "r²SCAN DFPT permittivity and Born charges with their ground state (34 atoms, 64 k-points, further k-points of its own for the field's response): 90 s on 16 vCPUs (AMD EPYC).", "phonopy, phonon spectrum and thermal properties from given force constants (34 atoms): 14 s on 4 vCPUs (AMD EPYC).", "phonopy, phonon density of states from given force constants (34 atoms): 9 s on 4 vCPUs (AMD EPYC).", "phonopy, phonon dispersion from given force constants (34 atoms): 3 s on 4 vCPUs (AMD EPYC).", "Together these used 409 vCPU-hours."]}}